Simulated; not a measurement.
{"formula": "SrCrPa2O8", "space_group": "Cmmm", "property": "relaxed structure and formation energy", "method": {"name": "r²SCAN", "program": "dft", "known_error": "On compounds of Pa to Cm in our tests, with or without rVV10, it missed over 50 measured formation enthalpies by 0.07 to 0.08 eV per atom and 147 volumes by 2.2% on average. Its competing phases and elements may have used any of our builds. Put on one zero, their energies agreed within 0.13 meV per atom in nine of ten, but about one magnetic run in fifty ended in another state."}, "notes": ["A learned potential took the relaxation's first steps, and DFT finished it. No distortion of lower symmetry was looked for, except any that an order of spins or orbitals brings, so the crystal may be unstable against one.", "The values with spin–orbit coupling rest on a further run, with no atom moved and the spins started along c. All the others leave it out. With Pa to Cm we haven't tested the coupling's effect on the formation energy against measurement, and it can differ much between functionals and between programs.", "The hull is built from a list of measured and predicted phases of these elements, in the same method. Most of those were relaxed by a learned potential and then loosely by DFT, which in a few left the potential's cell as it was.", "In our tests the cohesive energies of 22 transition metals missed by 0.4 eV per atom on average, and a compound carries its elements' errors in proportion.", "In our tests the cohesive energies of Th to Cm missed by up to 1 eV per atom.", "A label such as O1 counts that element's sites, in the structure's order.", "Our list of phases has no other structure of this formula, so none was compared.", "Few compounds of Pa have been made, so a missing competing phase is likelier than usual.", "Protactinium has no stable isotope, so this crystal is radioactive.", "Its gap is called direct or indirect in the zone of the magnetic cell, which is twice as large as the crystal's primitive cell and folds its bands.", "r²SCAN can choose the wrong magnetic order, or give one to a crystal that really has none."], "caution": "Some of these results are doubtful; see the notes after them.", "structure": {"cell": {"a": 6.838, "b": 7.107, "c": 7.023}, "sites": [["Sr", "2a", 0, 0, 0], ["Cr", "2d", 0, 0, 0.5], ["Pa", "4l", 0, 0.5, 0.2591], ["O", "4i", 0, 0.328, 0], ["O", "4j", 0, 0.2955, 0.5], ["O", "8o", 0.1906, 0, 0.3029]], "relaxed_in": "r²SCAN", "before_relaxation": {"source": "a calculated one from the Alexandria database", "space_group": "Cmmm", "cell": {"a": 6.919, "b": 7.196, "c": 7.061}, "sites": [["Sr", "2a", 0, 0, 0], ["Cr", "2d", 0, 0, 0.5], ["Pa", "4l", 0, 0.5, 0.2583], ["O", "4i", 0, 0.3287, 0], ["O", "4j", 0, 0.2986, 0.5], ["O", "8o", 0.1924, 0, 0.3008]]}}, "values": {"formation_energy_eV_per_atom": -3.206, "energy_above_hull_meV_per_atom": 240, "cohesive_energy_eV_per_atom": 6.6, "band_gap_eV": 0.76, "gap_is_direct": false, "least_direct_gap_eV": 0.78, "density_g_per_cm3": 7.1, "volume_Å3_per_atom": 14.22, "magnetic_order": "antiferromagnetic", "kind_of_order_is_decided_in_this_method": true, "net_moment_μB_per_formula_unit": 0.0, "formation_energy_with_spin_orbit_eV_per_atom": -3.225, "band_gap_with_spin_orbit_eV": 0.76, "dimensions_of_bonding": 3, "is_polar": false, "nearest_neighbours_Å": {"Cr–O": 1.9, "Pa–O": 2.14, "Sr–O": 2.33}, "neighbours": {"Sr": "6 O (2 at 2.33 and 4 at 2.49 Å)", "Cr": "6 O (4 at 1.90 and 2 at 2.10 Å) [CrO₆ octahedron, uneven bonds, angles 87 to 93°]", "Pa": "6 O (2 at 2.14, 2 at 2.19 and 2 at 2.23 Å) [PaO₆ octahedron, angles 68 to 105°]", "O1": "2 Pa at 2.19 Å and 1 Sr at 2.33 Å", "O2": "1 Cr at 2.10 Å and 2 Pa at 2.23 Å", "O3": "1 Cr at 1.90 Å, 1 Pa at 2.14 Å and 1 Sr at 2.49 Å"}, "shortest_distances_of_other_pairs_Å": {"Pa–Pa": 3.38, "Sr–Cr": 3.51, "Cr–Pa": 3.81, "Sr–Pa": 3.87}, "lowest_mixture_of_other_formulas": [{"formula": "SrPa2O6", "space_group": "C2/m", "share_of_atoms": 0.5, "formation_energy_eV_per_atom": -3.865, "structure_is_from": "our own calculations"}, {"formula": "CrPaO4", "space_group": "Pbcn", "share_of_atoms": 0.333, "formation_energy_eV_per_atom": -3.265, "structure_is_by_analogy": true}, {"formula": "SrCrO4", "space_group": "P2_1/c", "share_of_atoms": 0.167, "formation_energy_eV_per_atom": -2.553, "structure_is_from": "the Materials Project"}], "energy_above_that_mixture_meV_per_atom": 240}, "notes_on_the_results": {"notes": ["Through its 6 O, Sr shares edges with 2 Cr, and corners with 8 Pa. Through its 6 O, Cr shares edges with 2 Sr, and corners with 8 Pa. Through its 6 O, Pa shares edges with 2 Pa, and corners with 4 Sr and 4 Cr.", "The formation energy is relative to fcc Sr (ferromagnetic in r²SCAN, unlike the real metal; the moments lower that metal by about 8 meV per Sr atom), antiferromagnetic bcc Cr, tetragonal Pa and O₂ molecules.", "Without a U, the gap in r²SCAN of a compound with moments on an open d shell can be several times too narrow."]}, "run_times": {"relaxation_and_ground_state": ["The learned potential PET-OMat, first guess at the structure, which DFT may not use (12 atoms): 9 s on 4 vCPUs (Intel Xeon).", "r²SCAN single point, 11 runs: from 6 s (12 atoms, 72 k-points, light settings) to 55 s (24 atoms, 32 k-points, spin-polarised, light settings) on 4 vCPUs (Intel Xeon), summing to 4.2 min.", "r²SCAN single point, 7 runs (spin-polarised): from 11 s (24 atoms, 32 k-points, light settings) to 22 s (24 atoms, 48 k-points, light settings) on 16 vCPUs (Intel Xeon), summing to 1.9 min.", "r²SCAN relaxation (12 atoms, 108 k-points, spin-polarised, 6 steps): 12 s on 16 vCPUs (Intel Xeon).", "r²SCAN single point with band energies, 3 runs (24 atoms, spin-polarised): from 20 s (32 k-points, bands at 9 k-points) to 35 s (128 k-points, bands at 80 k-points) on 16 vCPUs (Intel Xeon), summing to 76 s.", "r²SCAN+SOC single point with band energies (24 atoms, 32 k-points, bands at 9 k-points): 57 s on 16 vCPUs (Intel Xeon).", "Together these used 87 vCPU-minutes."]}}